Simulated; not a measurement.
{"formula": "ScMg5Cu6", "space_group": "Cmmm", "property": "orbital make-up of the electronic states", "method": {"name": "r²SCAN, with Löwdin's projections of the states", "program": "our DFT code", "known_error": "In our tests on 61 crystals, our DFT code and VASP agreed within 0.05 eV on a centre and 1 point on a share nine times in ten, but another choice of orbitals often changes a share by 10 to 60% of itself, and typically moves a centre by 0.1 eV, or by 0.3 for an early metal's d and 0.7 for a metal's p."}, "notes": ["Our DFT code projects the states on free atoms' orbitals, made orthogonal by Löwdin's method, and our own script averages over energy, so counts and shares are approximate.", "A shell's centre is the mean energy of the middle 80% of its filled states, over all its element's atoms, and its marks are the means around their 10% and 90% points. Its count includes its share of the bonds, so a formally empty shell has one too.", "Energies are from the Fermi level, and states are counted down to −12 eV, or −17 for Sc 3d. A shell may have gaps between its marks, so its centre is a mean and needn't be a level. Weight in a distant band can pull a mark far out, and the centre too.", "Densities of states are of both spins, and are converged to about 5%, except beside narrow peaks and in dips. Those at the Fermi level are averaged over about 0.1 eV, so beside a steep edge they take in its tail.", "The d shell of Sc is wide enough to take in part of the neighbours' states, so its weight in the filled states and at the Fermi level can be too high."], "caution": "Some of these results are doubtful; see the notes after them.", "structure": {"cell": {"a": 4.456, "b": 13.293, "c": 6.3}, "sites": [["Sc", "2a", 0, 0, 0], ["Mg", "2d", 0, 0, 0.5], ["Mg", "4i", 0, 0.3302, 0], ["Mg", "4j", 0, 0.3368, 0.5], ["Cu", "4l", 0, 0.5, 0.2437], ["Cu", "8n", 0, 0.1666, 0.257]], "relaxed_in": "r²SCAN", "starting_structure": "a calculated one from the Alexandria database"}, "values": {"filled_shells": {"Sc 3d": {"electrons_per_atom": 2.2, "centre_eV": -1.99, "lower_mark_eV": -4.3, "upper_mark_eV": -0.2}, "Cu 3d": {"electrons_per_atom": 9.8, "centre_eV": -3.21, "lower_mark_eV": -3.8, "upper_mark_eV": -2.6}}, "states_at_the_fermi_level_per_eV_per_atom": 0.36, "mean_states_per_eV_per_atom_in_ranges_from_the_fermi_level": {"−1.5 to 0 eV": 0.37, "−0.3 to 0 eV": 0.38, "0 to 0.3 eV": 0.35, "0 to 1.5 eV": 0.37}, "shares_at_the_fermi_level_percent": {"Sc 3d": 25, "Cu 3d": 9, "the rest": 66}, "states_at_the_fermi_level_per_eV_per_atom_of_its_element": {"Sc 3d": 1.06, "Cu 3d": 0.067}}, "ground_state": {"method": "r²SCAN", "program": "our DFT code", "energy_above_hull_meV_per_atom": 69, "magnetic_order": "none"}, "notes_on_the_results": {"notes": ["Within 1.5 eV of the Fermi level the density of states, per eV and atom and averaged over about 0.1 eV, is highest (0.49) at +1.45 eV. Within 1.5 eV of the Fermi level it is lowest (0.32) at −1.40 eV.", "The rest of the states lies in shells that aren't named, such as most elements' outer s, or in no orbital, as between the atoms. At the Fermi level it is so large that the named shells are a poor description. Most metals' empty p shells aren't projected on, so their neighbours' counts and shares take in part of that weight.", "The remaining notes are on the crystal's structure and ground state.", "The crystal's relaxation began in space group P2/m with 12 atoms in the primitive cell, and ended within 0.03 Å of the higher symmetry of space group Cmmm."]}, "run_times": {"this_property": ["Our DFT code, r²SCAN single point with density of states (12 atoms, 324 k-points, 1,760-point k-mesh for the density of states): 84 s on 16 vCPUs (Intel Xeon)."]}}